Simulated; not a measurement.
{"formula": "Y2CuSb4", "space_group": "P-4m2", "property": "orbital make-up of the electronic states", "method": {"name": "r²SCAN+rVV10, with Löwdin's projections of the states", "program": "our DFT code", "known_error": "In our tests on 61 crystals, our DFT code and VASP agreed within 0.05 eV on a centre and 1 point on a share nine times in ten, but another choice of orbitals often changes a share by 10 to 60% of itself, and typically moves a centre by 0.1 eV, or by 0.3 for an early metal's d and 0.7 for a metal's p."}, "notes": ["Our DFT code projects the states on free atoms' orbitals, made orthogonal by Löwdin's method, and our own script averages over energy, so counts and shares are approximate.", "A shell's centre is the mean energy of the middle 80% of its filled states, over all its element's atoms, and its marks are the means around their 10% and 90% points. Its count includes its share of the bonds, so a formally empty shell has one too.", "Energies are from the Fermi level, and states are counted down to −12 eV, or −17 for Y 4d, Sb 5s and Sb 5p. A shell may have gaps between its marks, so its centre is a mean and needn't be a level. Weight in a distant band can pull a mark far out, and the centre too.", "Densities of states are of both spins, and are converged to about 5%, except beside narrow peaks and in dips. Those at the Fermi level are averaged over about 0.1 eV, so beside a steep edge they take in its tail.", "The rest of the states lies in shells that aren't named, such as most elements' outer s, or in no orbital, as between the atoms. Most metals' empty p shells aren't projected on, so their neighbours' counts and shares take in part of that weight.", "The d shell of Y is wide enough to take in part of the neighbours' states, so its weight in the filled states and at the Fermi level can be too high.", "These states are calculated without spin–orbit coupling, which would split Sb 5p."], "structure": {"cell": {"a": 4.305, "c": 9.433}, "sites": [["Y", "2g", 0, 0.5, 0.2367], ["Cu", "1a", 0, 0, 0], ["Sb", "1c", 0.5, 0.5, 0.5], ["Sb", "1d", 0, 0, 0.5], ["Sb", "2g", 0, 0.5, 0.8591]], "relaxed_in": "r²SCAN+rVV10", "starting_structure": "a calculated one from the Alexandria database"}, "values": {"filled_shells": {"Y 4d": {"electrons_per_atom": 2.2, "centre_eV": -2.58, "lower_mark_eV": null, "upper_mark_eV": -0.6}, "Cu 3d": {"electrons_per_atom": 9.7, "centre_eV": -3.64, "lower_mark_eV": -4.3, "upper_mark_eV": -2.4}, "Sb 5s": {"electrons_per_atom": 1.6, "centre_eV": -9.36, "lower_mark_eV": -11.2, "upper_mark_eV": -4.9}, "Sb 5p": {"electrons_per_atom": 3.6, "centre_eV": -2.8, "lower_mark_eV": -5.8, "upper_mark_eV": -0.7}}, "states_at_the_fermi_level_per_eV_per_atom": 0.31, "mean_states_per_eV_per_atom_in_ranges_from_the_fermi_level": {"−1.5 to 0 eV": 0.54, "−0.3 to 0 eV": 0.36, "0 to 0.3 eV": 0.27, "0 to 1.5 eV": 0.24}, "shares_at_the_fermi_level_percent": {"Sb 5p": 62, "Y 4d": 24, "Cu 3d": 5, "Sb 5s": 5, "the rest": 4}, "states_at_the_fermi_level_per_eV_per_atom_of_its_element": {"Y 4d": 0.26, "Cu 3d": 0.11, "Sb 5s": 0.026, "Sb 5p": 0.34}}, "ground_state": {"method": "r²SCAN+rVV10", "program": "our DFT code", "energy_above_hull_meV_per_atom": 7, "magnetic_order": "none"}, "notes_on_the_results": {"notes": ["Part of Y 4d lies far down, among the s bands, which pull its lower mark down to −8.2 eV, so that isn't given as a value.", "Within 1.5 eV of the Fermi level the density of states, per eV and atom and averaged over about 0.1 eV, is highest (0.73) at −1.20 eV. Within 1.5 eV of the Fermi level it is lowest (0.14) at +1.45 eV."]}, "run_times": {"this_property": ["Our DFT code, r²SCAN+rVV10 single point with density of states (7 atoms, 256 k-points, 1,575-point k-mesh for the density of states): 20 s on 16 vCPUs (AMD EPYC)."]}}